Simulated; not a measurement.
{"formula": "Ce2Pt2Pb", "space_group": "P4/mbm", "property": "relaxed structure and formation energy", "method": {"name": "r²SCAN", "program": "dft", "known_error": "On alloys and other crystals with few anions or none in our tests, it missed measured formation enthalpies by 0.05 eV per atom and volumes by 1.5% on average. Its competing phases and elements may have used any of our builds. Put on one zero, their energies agreed within 0.13 meV per atom in nine of ten, but about one magnetic run in fifty ended in another state."}, "notes": ["A learned potential took the relaxation's first steps, and DFT finished it. No distortion of lower symmetry was looked for, except any that an order of spins or orbitals brings, so the crystal may be unstable against one.", "The values with spin–orbit coupling rest on a further run, with no atom moved and the spins started along c. All the others leave it out. In our tests on four compounds of Pb, formation energies lay 0.12 eV per atom below measured enthalpies on average without the coupling, and 0.03 below with it.", "The hull is built from a list of measured and predicted phases of these elements, in the same method. Most of those were relaxed by a learned potential and then loosely by DFT, which in a few left the potential's cell as it was.", "In our tests the cohesive energies of 22 transition metals missed by 0.4 eV per atom on average, and a compound carries its elements' errors in proportion.", "Without spin–orbit coupling, which lowers free atoms of Tl, Pb, Bi and Po, the cohesive energy is too high.", "The states at the Fermi level are averaged over about 0.1 eV.", "The formation energy is relative to fcc Ce, fcc Pt and fcc Pb.", "Our list of phases has no other structure of this formula, so none was compared.", "r²SCAN leaves the 4f electron of trivalent Ce at the Fermi level, which can make an insulator a metal. A partly filled 4f shell has several states in r²SCAN, and a calculation can end in one that is up to 0.1 eV per atom above the lowest.", "r²SCAN can give a metal moments that are too large, or that the real one lacks, and can choose the wrong order.", "The moment on Ce is the spin alone, without the orbital moment, which opposes the spin and is usually larger."], "caution": "Some of these results are doubtful; see the notes after them.", "structure": {"cell": {"a": 7.98, "c": 3.783}, "sites": [["Ce", "4g", 0.1752, 0.6752, 0], ["Pt", "4h", 0.3741, 0.8741, 0.5], ["Pb", "2b", 0, 0, 0.5]], "relaxed_in": "r²SCAN", "before_relaxation": {"source": "a calculated one from the Alexandria database", "space_group": "P4/mbm", "cell": {"a": 7.992, "c": 3.704}, "sites": [["Ce", "4g", 0.1725, 0.6725, 0], ["Pt", "4h", 0.3726, 0.8726, 0.5], ["Pb", "2b", 0, 0, 0.5]]}}, "values": {"formation_energy_eV_per_atom": -1.093, "energy_above_hull_meV_per_atom": 0, "cohesive_energy_eV_per_atom": 5.52, "band_gap_eV": 0.0, "states_at_fermi_level_per_eV_per_atom": 0.94, "unenhanced_sommerfeld_coefficient_mJ_per_K2_per_mol_of_atoms": 2.22, "density_g_per_cm3": 12.1, "volume_Å3_per_atom": 24.1, "magnetic_order": "antiferromagnetic", "kind_of_order_is_decided_in_this_method": false, "net_moment_μB_per_formula_unit": 0.0, "formation_energy_with_spin_orbit_eV_per_atom": -1.063, "band_gap_with_spin_orbit_eV": 0.0, "states_at_fermi_level_with_spin_orbit_per_eV_per_atom": 1.11, "dimensions_of_bonding": 3, "is_polar": false, "nearest_neighbours_Å": {"Pt–Pt": 2.84, "Ce–Pt": 2.94, "Pt–Pb": 3.15}, "neighbours": {"Ce": "6 Pt (2 at 2.94 and 4 at 3.08 Å), 4 Pb at 3.50 Å and 2 Ce at 3.78 Å", "Pt": "1 Pt at 2.84 Å, 6 Ce (2 at 2.94 and 4 at 3.08 Å) and 2 Pb at 3.15 Å", "Pb": "4 Pt at 3.15 Å, 8 Ce at 3.50 Å and 2 Pb at 3.78 Å"}, "lowest_mixture_of_other_formulas": [{"formula": "CePtPb", "space_group": "P-62m", "share_of_atoms": 0.6, "formation_energy_eV_per_atom": -0.952, "structure_is_by_analogy": true}, {"formula": "CePt", "space_group": "Cmcm", "share_of_atoms": 0.4, "formation_energy_eV_per_atom": -1.208, "structure_is_from": "the Materials Project"}], "energy_above_that_mixture_meV_per_atom": -39}, "notes_on_the_results": {"notes": ["The relaxed crystal is itself among the listed phases, one built by analogy with a form of Ce₂Pd₂Pb.", "The magnetic order is undecided, since the lowest states are too close to rank with confidence.", "In its magnetic order, a distortion shifts atoms by up to 0.01 Å, which is averaged out in the structure that is given.", "Spin–orbit coupling's change in the states at the Fermi level is so large that it may come from a sharp peak in the density of states, and is then unreliable."]}, "run_times": {"relaxation_and_ground_state": ["The learned potential PET-MAD, first guess at the structure, which DFT may not use (10 atoms): 13 s on 4 vCPUs (AMD EPYC).", "r²SCAN single point, 7 runs (10 atoms, spin-polarised): from 62 s to 6.6 min (both of those: 160 k-points, light settings) on 4 vCPUs (AMD EPYC), summing to 27 min.", "r²SCAN single point, 11 runs (spin-polarised): from 59 s (20 atoms, 96 k-points, light settings) to 38 min (10 atoms, 400 k-points) on 16 vCPUs, summing to 68 min.", "r²SCAN relaxation, 5 runs (10 atoms, spin-polarised): from 2.4 min (160 k-points, 5 steps) to 90 min (400 k-points, 5 steps) on 16 vCPUs (Intel Xeon), summing to 1.9 h.", "r²SCAN single point (10 atoms, 160 k-points, light settings): 6 s on 4 vCPUs (AMD EPYC).", "r²SCAN relaxation, with its SCF unconverged (10 atoms, 400 k-points, spin-polarised): 6.8 min on 16 vCPUs (Intel Xeon).", "r²SCAN single point with band energies (10 atoms, 400 k-points, bands at 190 k-points, spin-polarised): 14 min on 16 vCPUs (Intel Xeon).", "r²SCAN single point with density of states (10 atoms, 108 k-points, 864-point k-mesh for the density of states, spin-polarised): 5.5 min on 16 vCPUs (Intel Xeon).", "r²SCAN+SOC single point with density of states (10 atoms, 108 k-points, 864-point k-mesh for the density of states): 22 min on 16 vCPUs (Intel Xeon).", "Together these used 63 vCPU-hours."]}}